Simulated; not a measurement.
{"formula": "Ca2Ge7O16", "space_group": "P-4b2", "property": "barrier to an ion's migration", "of": {"ion": "Ca", "charge": 2, "mechanism": "vacancy", "path": "the easiest"}, "method": {"name": "r²SCAN in a supercell, on paths from nudged elastic bands in the learned potential PET-MAD", "program": "The DFT code, with UPET 0.3.1 and ASE 3.30 for the paths", "known_error": "For doubly charged ions in crystals without moments we have compared only four barriers with measurements, which plain r²SCAN missed by 0.1 to 0.3 eV, three of them too low."}, "notes": ["The barrier is the least energy, above the lowest form of one isolated vacancy, at which the hops that were found join into an endless path. The energy to make the vacancy, its binding to other defects, and zero-point motion are left out.", "The supercell has 100 atoms and repeats every 9.3 Å, with the crystal's lattice held. The vacancy is made by removing Ca²⁺, against a uniform background charge, so no polaron goes with it.", "The potential's own figures and the size corrections come from structures that the learned potential PET-MAD relaxed and DFT didn't. The potential was trained on r²SCAN, and has no notion of charge.", "Each energy has its own size correction, for the strain between the defect and its periodic copies, which the potential finds in a cell of 200 atoms. By a sum over point charges, the charge's interaction with its copies makes the barrier too high by about 2.4 eV divided by the static permittivity, which wasn't calculated.", "The search follows a limited number of forms and hops, and can miss a lower path.", "Fixed settings of the search for hops, unless a run says otherwise: BFGS relaxes the defect's forms to 0.015 eV/Å or for 150 steps, whichever comes first. Each hop is first relaxed halfway along, in up to 5 of the roomiest ways past the atoms in between. Only hops that may bear on a barrier, and a few more, get a band, by one of those ways. Another way gets one only if its middle lies below that band's top, so a lower way can be missed. A band starts with 5 to 9 images between its ends, and has springs of 1 eV/Å² and the improved tangent. FIRE moves it to 0.3 eV/Å or for 25 steps, and then, with its top image climbing and looser limits for the others, to 0.04 eV/Å or for 80 steps. A band that passes a resting place is split there. A top image that hasn't settled is then moved on its own, by BFGS. A hop is given up if its ends relax to other places, if over 0.12 eV/Å is left on its top image, or if an atom jumps over 2.2 Å between images. In a larger cell BFGS relaxes each form and saddle to 0.01 eV/Å or for 110 steps, with a saddle kept from moving along its band. Any band still running 120 minutes into the search is stopped, and so is any relaxation at 180 minutes.", "Fixed settings of DFT's correction of a hop: it takes up to 10 quasi-Newton steps, which start from the potential's force constants and move no atom over 0.2 Å. They end once the next is predicted to change the energy by under 0.02 eV, or 0.06 after the last that is allowed, and that change is added. A saddle whose first forces reach 0.15 eV/Å (rms) is also tested by a step off it, if any step is left.", "The remaining notes are on the crystal's structure and ground state.", "The gap in r²SCAN is typically 20 to 30% too narrow, by our tests."], "caution": "Some of these results are doubtful; see the notes after them.", "structure": {"cell": {"a": 11.372, "c": 4.651}, "sites": [["Ca", "4g", 0.1648, 0.6648, 0], ["Ge", "2d", 0, 0.5, 0.5], ["Ge", "4g", 0.3664, 0.8664, 0], ["Ge", "8i", 0.0666, 0.1875, 0.4904], ["O", "8i", 0.001, 0.3833, 0.2519], ["O", "8i", 0.0279, 0.2806, 0.7759], ["O", "8i", 0.0678, 0.8598, 0.3387], ["O", "8i", 0.1698, 0.2343, 0.2311]], "relaxed_in": "r²SCAN", "starting_structure": "a measured one from the Crystallography Open Database"}, "values": {"barrier_eV": 1.33, "path_crosses_the_crystal": "along c", "hops_calculated_in_DFT": [{"between": "two Ca sites", "length_Å": 4.65, "direction": "along c", "saddle_above_the_lowest_form_eV": 1.33}], "neighbours_of_the_moving_ion": {"at_the_limiting_saddle": "4 O at 2.16 to 2.48 Å, 3 more O at 2.78 to 3.01 Å and 6 Ge at 3.04 to 3.46 Å", "nearest_other_atom_there": "O at 3.10 Å", "nearest_O_there_had_they_not_moved": "1.99 to 2.43 Å", "nearest_O_when_it_is_on_its_lattice_site": "6 at 2.29 to 2.51 Å"}, "size_correction_in_the_barrier_eV": -0.11, "by_the_learned_potential_alone": {"barrier_eV": 1.31, "energies_along_the_limiting_hop_without_size_correction_eV": [0.01, 0.27, 1.0, 1.4, 1.2, 1.07, 1.22, 1.42, 1.0, 0.25, 0.01], "limiting_hop_bows_by_Å": 0.1}}, "ground_state": {"method": "r²SCAN", "program": "dft", "energy_above_hull_meV_per_atom": 2, "magnetic_order": "none"}, "notes_on_the_results": {"notes": ["In the potential, and before any correction for the cell's size, the limiting hop has a resting place on the way, 0.35 eV below the saddle.", "On the potential's vacancy and saddle, r²SCAN found forces of 0.10 eV/Å (rms). Relaxing them in r²SCAN moved atoms by up to 0.04 Å. That took 1 step for the vacancy and 1 step for the saddle.", "Of 3 candidate hops, the potential has a finished band for 2. With no correction for the cell's size, it has the limiting hop's top at 1.42 eV. The lowest hop that this calculation left to the potential is one of 6.01 Å in the ab plane, with its top at 2.65 eV by a path that bows 2.4 Å.", "Joining hops into one network in all three directions takes 2.46 eV, by a calculation that rests partly on structures which only the potential relaxed. As the potential relaxes it, the path of the 2.46 eV hop bows 2.4 Å, so there may be other ways between its ends, which weren't followed.", "In the supercell the potential has 1.42 eV for the saddle that limits its own easiest path, and on the same structures, with no atom moved, a second potential, PET-OMat, has 1.43 eV."]}, "run_times": {"this_property": ["The learned potential PET-MAD, relaxations and nudged elastic bands for a vacancy's hops, then single points of the smaller cell in PET-OMat (99 atoms, at least 2 paths, minima and saddles relaxed again with 199 atoms): 8.0 min on 16 vCPUs (Intel Xeon).", "The learned potential PET-MAD, finite-difference Hessian to precondition DFT's steps, 2 runs (99 atoms): 2.6 to 2.7 min each on 4 vCPUs (AMD EPYC).", "r²SCAN single point, 4 runs (99 atoms, 1 k-point, charged cell): 29 to 45 s each on 4 vCPUs (AMD EPYC), summing to 2.3 min.", "Together these used 2.6 vCPU-hours."]}}